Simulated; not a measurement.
{"formula": "Fe3Pt4Cu2", "space_group": "C2/m", "property": "magnetic moments under pressure", "method": {"name": "r²SCAN, from cells of slightly less and more volume with the shape and atoms relaxed, at 0 K", "program": "dft", "known_error": "In our tests of r²SCAN on three strongly magnetic metals, the net moment's fall with pressure was within 12% of the measured one in two of them, but three times too small in YFe₂, and in 29 crystals whose d ln m/d ln V was 1 or more, another meta-GGA found no magnetic order in half, and typically differed by a factor of two in the rest."}, "notes": ["The values leave out spin–orbit coupling.", "The remaining notes are on the crystal's structure and ground state.", "r²SCAN puts the magnetic metals Cr, Fe and Co too low in energy beside many of their compounds, so one that has been made can seem unstable, most of all where that element is among its competing phases.", "r²SCAN can give a metal moments that are too large, or that the real one lacks, and can choose the wrong order."], "structure": {"cell": {"a": 8.19, "b": 3.889, "c": 8.019, "beta": 106.4}, "sites": [["Fe", "2a", 0, 0, 0], ["Fe", "4i", 0.343, 0, 0.4377], ["Pt", "4i", 0.0178, 0, 0.3364], ["Pt", "4i", 0.3385, 0, 0.1098], ["Cu", "4i", 0.3224, 0, 0.772]], "relaxed_in": "r²SCAN", "starting_structure": "a calculated one from the Alexandria database"}, "values": {"log_moment_slope_with_log_volume": 0.3, "hydrostatic_bulk_modulus_GPa": 205}, "ground_state": {"method": "r²SCAN", "program": "dft", "energy_above_hull_meV_per_atom": 28, "magnetic_order": "ferromagnetic"}, "notes_on_the_results": {"notes": ["With 2% less and more volume (steps of 0.02 in ln V), and the shape and atoms relaxed, in the same magnetic order, the pressure changes by +4.32 and −3.90 GPa, which is a bulk modulus of 205 GPa. Each 1% of volume changes a by 0.37%, b by 0.32% and c by 0.36%, and the angles too.", "The integral of the spin density's size, which is 1.35 μB per atom, changes by −0.61% when squeezed and by +0.59% when stretched, so d ln m/d ln V is 0.30. The net moment changes by −0.049 and +0.049 μB per formula unit."]}, "run_times": {"this_property": ["r²SCAN relaxation in a fixed cell, 9 runs (9 atoms, 768 k-points, spin-polarised): from 20 s (2 steps) to 79 s (4 steps) on 16 vCPUs, summing to 8.0 min."]}}